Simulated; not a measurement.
{"formula": "BaNiSi2", "space_group": "Pmmn", "property": "electric field gradients and quadrupole couplings", "method": {"name": "r²SCAN", "program": "our DFT code", "known_error": "In our tests on 74 crystals, 83 quadrupole couplings of various elements lay typically 10% from the measured ones, and within 25% four times in five, though small ones can be far off."}, "notes": ["The gradients are for atoms at rest. Vzz is the tensor's principal value of largest size. A coupling is the size of eQVzz/h, for the isotope's tabulated quadrupole moment Q (Stone, IAEA, INDC(NDS)-0833, 2021).", "The gradient at Ni is less sure than the known error says. In our repeats of gradients over 0.3 × 10²¹ V/m² that passed our other checks, our DFT code's and VASP's sizes differed by over a quarter at 17 of 48 sites of Ni and 12 of 44 of Ir, against 4% of all others."], "caution": "Some of these results are doubtful; see the notes after them.", "values": {"sites": {"Ba": {"Vzz_1e21_V_per_m2": -7.59, "asymmetry": 0.73, "Vzz_axis": "along c", "isotope": "137Ba", "quadrupole_coupling_size_MHz": 43.3, "highest_NQR_line_MHz": 23.5}, "Ni": {"Vzz_1e21_V_per_m2": -1.0, "asymmetry": 0.06, "isotope": "61Ni", "quadrupole_coupling_size_MHz": 3.9, "highest_NQR_line_MHz": 1.95}, "Si": {"Vzz_1e21_V_per_m2": 0.85, "asymmetry": 0.05}}}, "structure": {"origin_choice": 2, "cell": {"a": 3.932, "b": 6.473, "c": 6.508}, "sites": [["Ba", "2a", 0.25, 0.25, 0.113], ["Ni", "2b", 0.25, 0.75, 0.4275], ["Si", "4e", 0.25, 0.0555, 0.6197]], "relaxed_in": "r²SCAN", "starting_structure": "a calculated one from the Alexandria database"}, "ground_state": {"method": "r²SCAN", "program": "our DFT code", "energy_above_hull_meV_per_atom": 0, "magnetic_order": "none"}, "notes_on_the_results": {"notes": ["At Ni and Si, a coarser mesh of k-points may change the gradient by up to a quarter, or by 0.04 × 10²¹ V/m² where it is small."]}, "run_times": {"this_property": ["Our DFT code, r²SCAN single point with electric field gradients, 2 runs (8 atoms): 11 s (1,078 k-points) and 14 s (2,268 k-points) on 16 vCPUs (AMD EPYC)."]}}